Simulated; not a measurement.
{"formula": "Ba5Sb", "space_group": "C2/m", "property": "relaxed structure and formation energy", "method": {"name": "r²SCAN", "program": "dft", "known_error": "On alloys and other crystals with few anions or none in our tests, it missed measured formation enthalpies by 0.05 eV per atom and volumes by 1.5% on average. Its competing phases and elements may have used any of our builds. Put on one zero, their energies agreed within 0.13 meV per atom in nine of ten, but about one magnetic run in fifty ended in another state."}, "notes": ["A learned potential took the relaxation's first steps, and DFT finished it. No distortion of lower symmetry was looked for, except any that an order of spins or orbitals brings, so the crystal may be unstable against one.", "The values with spin–orbit coupling rest on a further run, with no atom moved and the spins started along c. All the others leave it out.", "The hull is built from a list of measured and predicted phases of these elements, in the same method. Most of those were relaxed by a learned potential and then loosely by DFT, which in a few left the potential's cell as it was.", "The states at the Fermi level are averaged over about 0.1 eV.", "A label such as Ba1 counts that element's sites, in the structure's order.", "The formation energy is relative to bcc Ba and rhombohedral Sb.", "Our list of phases has no other structure of this formula, so none was compared."], "caution": "Some of these results are doubtful; see the notes after them.", "values": {"formation_energy_eV_per_atom": -0.475, "energy_above_hull_meV_per_atom": 82, "cohesive_energy_eV_per_atom": 2.6, "band_gap_eV": 0.0, "states_at_fermi_level_per_eV_per_atom": 0.88, "unenhanced_sommerfeld_coefficient_mJ_per_K2_per_mol_of_atoms": 2.07, "density_g_per_cm3": 3.87, "volume_Å3_per_atom": 57.77, "magnetic_order": "ferromagnetic", "kind_of_order_is_decided_in_this_method": true, "net_moment_μB_per_formula_unit": 0.31, "formation_energy_with_spin_orbit_eV_per_atom": -0.476, "band_gap_with_spin_orbit_eV": 0.0, "dimensions_of_bonding": 3, "is_polar": false, "nearest_neighbours_Å": {"Ba–Sb": 3.52, "Ba–Ba": 3.92}, "neighbours": {"Ba1": "12 Ba at 4.44 to 4.91 Å", "Ba2": "2 Sb at 3.68 Å and 9 Ba (2 at 3.92 to 4.01 and 7 at 4.51 to 4.93 Å)", "Ba3": "2 Sb at 3.52 Å (80° apart) and 8 Ba at 3.92 to 4.51 Å", "Sb": "8 Ba (4 at 3.52 and 4 at 3.68 Å) [cube]"}, "lowest_mixture_of_other_formulas": [{"formula": "Ba", "share_of_atoms": 0.556}, {"formula": "Ba5Sb3", "space_group": "P6_3/mcm", "share_of_atoms": 0.444, "formation_energy_eV_per_atom": -1.255, "structure_is_from": "the Materials Project"}], "energy_above_that_mixture_meV_per_atom": 82}, "structure": {"cell": {"a": 15.456, "b": 4.514, "c": 11.147, "beta": 116.93}, "sites": [["Ba", "2a", 0, 0, 0], ["Ba", "4i", 0.3369, 0, 0.2329], ["Ba", "4i", 0.3793, 0, 0.6151], ["Sb", "2c", 0, 0, 0.5]], "relaxed_in": "r²SCAN", "before_relaxation": {"source": "a calculated one from the Alexandria database", "space_group": "C2/m", "cell": {"a": 15.313, "b": 4.527, "c": 10.526, "beta": 113.46}, "sites": [["Ba", "2a", 0, 0, 0], ["Ba", "4i", 0.3417, 0, 0.2297], ["Ba", "4i", 0.3748, 0, 0.6231], ["Sb", "2c", 0, 0, 0.5]]}}, "notes_on_the_results": {"notes": ["DFT often gives a metal weak moments that the real one lacks, so this one's may not be real.", "Its states at the Fermi level have no value with spin–orbit coupling, since the ground state and the further runs with it and without it don't all have the same net moment, which may or may not be the coupling's doing."]}, "run_times": {"relaxation_and_ground_state": ["The learned potential PET-MAD, first guess at the structure, which DFT may not use (6 atoms): 18 s on 4 vCPUs (AMD EPYC).", "r²SCAN single point, 9 runs (6 atoms): from 11 s (108 k-points, light settings) to 75 s (108 k-points, spin-polarised, light settings) on 4 vCPUs (AMD EPYC), summing to 4.3 min.", "r²SCAN single point, 6 runs (spin-polarised, light settings): from 12 s (6 atoms, 144 k-points) to 1.8 min (24 atoms, 36 k-points) on 16 vCPUs, summing to 3.2 min.", "r²SCAN relaxation, 9 runs: from 12 s (6 atoms, 108 k-points, 6 steps) to 1.9 min (6 atoms, 120 k-points, spin-polarised, 6 steps) on 16 vCPUs, summing to 8.3 min.", "r²SCAN single point with band energies (6 atoms, 288 k-points, bands at 232 k-points, spin-polarised): 43 s on 16 vCPUs (AMD EPYC).", "r²SCAN single point with density of states (6 atoms, 54 k-points, 432-point k-mesh for the density of states, spin-polarised): 13 s on 16 vCPUs (AMD EPYC).", "r²SCAN+SOC single point with density of states (6 atoms, 54 k-points, 432-point k-mesh for the density of states): 44 s on 16 vCPUs (AMD EPYC).", "Together these used 3.8 vCPU-hours."]}}